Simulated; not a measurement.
{"formula": "Zn2TeS", "space_group": "Cm", "property": "self-trapping of a carrier as a small polaron", "of": {"carrier": "electron"}, "method": {"name": "r²SCAN supercell at one k-point, searched from several distortions in PBEsol, with the carrier's self-interaction avoided by taking its energy from an orbital of the distorted, neutral cell and its forces from a run with a twentieth of it, and corrected for the cell's size", "program": "VASP 6.6.1, with our DFT code for the permittivities, and pydefect 0.10.1 for the correction", "known_error": "In 34 cases in oxides and halides, of which only three were free holes, it agreed with measurement on whether a carrier traps itself."}, "notes": ["A starting distortion around a single atom was calculated for Zn, and for no other element. A lower state may have been missed, since the starting structures covered three of the four sites of Zn.", "Only a few of the crystal's bonds and sites were distorted, so a trap elsewhere isn't ruled out.", "The values leave out spin–orbit coupling.", "The remaining notes are on the crystal's structure and ground state.", "The gap in r²SCAN is typically 20 to 30% too narrow, by our tests."], "values": {"trapping_energy_eV": 0.0}, "structure": {"cell": {"a": 13.464, "b": 4.078, "c": 7.037, "beta": 100.39}, "sites": [["Zn", "2a", 0, 0, 0], ["Zn", "2a", 0.2278, 0, 0.748], ["Zn", "2a", 0.4718, 0, 0.4433], ["Zn", "2a", 0.7437, 0, 0.2031], ["Te", "2a", 0.4256, 0, 0.7915], ["Te", "2a", 0.6692, 0, 0.5256], ["S", "2a", 0.1784, 0, 0.0482], ["S", "2a", 0.921, 0, 0.275]], "relaxed_in": "r²SCAN", "starting_structure": "a calculated one from the Alexandria database"}, "ground_state": {"method": "r²SCAN", "program": "our DFT code", "energy_above_hull_meV_per_atom": 50, "magnetic_order": "none"}, "notes_on_the_results": {"notes": ["The supercell has 48 atoms, and its images lie 10.7 Å apart. In that cell, at one mean-value k-point, away from Γ, VASP relaxed four starting distortions with PBEsol, in which none bound the electron, and then the likeliest of them with r²SCAN. In r²SCAN, at that k-point, the undistorted cell's lowest empty orbital is 48% on Zn, 31% on S and 21% on Te, counting only what lies within spheres about the atoms, which would miss much of it if it is s-like.", "No self-trapped electron was found. Held on a single Zn (one with 3 S and 1 Te neighbours), it costs 0.93 eV more than a free electron at the conduction-band bottom, and is on the verge of spreading out. So the trapping energy is given as 0. A large polaron, wider than the cell, isn't ruled out."]}, "run_times": {"this_property": ["Our DFT code, r²SCAN single point (8 atoms, 60 k-points): 5 s on 4 vCPUs (Intel Xeon 6975P-C).", "Our DFT code, r²SCAN DFPT Γ-point phonons, permittivity and Born charges with their ground state (8 atoms, 80 k-points, 640-point k-mesh for the density and further k-points of its own for the field's response): 95 s on 16 vCPUs (AMD EPYC).", "pydefect, finite-size charge corrections: 5 s on 4 vCPUs (AMD EPYC)."]}}